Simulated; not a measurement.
{"material": "amorphous SiO₂/largely crystalline HfO₂ with an oxide layer of Sr, at 10.9×10¹⁴ cations/cm²", "family": "thinner and thicker dipole layers between amorphous silica and largely crystalline hafnia", "design": {"dopant": "Sr", "codopant": null, "share": 50, "cations": 12}, "added_cations_1e14_per_cm2": {"Sr": 10.88}, "method": "Learned potentials made this structure. NEP89 quenched the two films, and PET-MAD relaxed them, and then, with every mass set to 25 u, melted the middle of the stack at 5000 K, held it at 3200 K for 4.5 ps, cooled it to 1400 K in 9 ps and then to 100 K, and relaxed it. r²SCAN at 500 eV (PAW, Γ point, dipole correction) then relaxed it for up to 12 steps, towards 0.12 eV/Å. Atoms tagged 0 stayed where the potentials put them, and those tagged 2 moved as one body. The undoped stacks' and crystalline oxides' values were calculated beforehand in the DFT code, with the same PAW files. A threshold shift is the vacuum step of a blank, which is the same stack with a layer of HfO₂, less this stack's. The blank's layer has as many cations as this one. What HSE06 adds to the blank is taken from a blank with eight. No cell was tested for whether bonds still join the silica to the hafnia.", "check_against_measurements": "At this dose the method failed its check. With La, Al and Y, mean shifts from the blank were 0.37 V off, where predicting no shift gives 0.29, though the three came out in the measured order. From the stack with no layer, which wasn't the check's zero, they were 0.20 V off. The measured values were interpolated or scaled from other doses, and the other elements and quantities are unchecked at this one. Measured with Sr alone, in other stacks: the most negative of five caps of unknown dose (Kirsch et al., Applied Physics Letters, 2008), whose shifts were 0.25 to 0.6 V in size (Sivasubramani et al., VLSI Symposium 2007).", "limits": "There is no silicon channel, gate metal or fixed charge, and the layer was put at the interface by hand. The potentials have no explicit long-range electrostatics. PET-MAD's energies favour large dipoles more than r²SCAN's do, so it probably exaggerates differences between layers. The slab's free faces can set its gap. The melt's height is fixed by an assumed volume for each oxide, which the added thickness mostly repeats.", "note": "This is one small glass. Its step scatters from glass to glass by 0.6 to 1.2 V, depending on the layer, so only the mean of many is a prediction. A state's shares are as the DFT code divides it among the atoms, and another division would give other shares.", "zero_of_the_shifts": "The blank only adds HfO₂ to HfO₂, which should shift nothing, yet its vacuum step lies 0.41 ± 0.05 V from that of the stack with no layer, for an unknown cause. So the zero of these shifts is unsure by about that much, and those from the blank were mostly more negative than the measured ones.", "threshold_shift_of_all_cells_V": {"mean": -1.608, "standard_error": 0.092, "cells": 128, "mean_from_the_stack_with_no_layer": -1.198}, "r2SCAN": {"vacuum_step_hafnia_less_silica_eV": 0.746, "slab_gap_eV": 2.915, "highest_filled_state_shares": {"Si": 0.0, "O": 0.91, "Hf": 0.01, "Sr": 0.08}, "lowest_empty_state_shares": {"Si": 0.22, "O": 0.72, "Hf": 0.0, "Sr": 0.06}, "threshold_shift_V": -2.262, "largest_force_left_eV_per_angstrom": 0.09, "dopants": {"Sr": {"effective_coordination_number": 4.92, "oxygen_bond_angstrom": 2.521, "share_of_its_oxygens_on_Si": 0.43, "share_of_its_oxygens_on_Hf": 0.57}}, "Si_O_Si_bridges": 42, "oxygens_on_one_Si": 12, "O_O_bonds": 0}, "structure_from_the_learned_potentials": {"cell_angstrom": [10.5, 10.5, 30.0], "elements": "Si Si O O O Si O Si Si O O Si O O Si O O O O O O Si O O Si Si Si Si O O O Si O O O O Si O Si O O O O O Si O O O Si O O Si O Si O O Si O O O Si O Si O O O O O Si O Si O Hf O Hf O O O O O O O O O Hf Hf Hf Hf O O O O O O O Hf Hf Hf O O O O O Hf Hf O O O O Hf O Hf O O O Hf O Hf Hf O Hf O O Hf O O O O Hf Hf Hf O Hf O O O O O Hf O Hf O O O Sr O O Sr O O Sr Sr Sr Sr Sr Sr O O Sr O Sr O Sr O Sr O O O", "tags": "110100111011100001001011010000100110001000000011011111000101111100111011111111111121212121222112112221222221222212122122121212212121112121111222111111111111111111111111", "positions_angstrom": [[9.208, 6.384, 11.476], [5.751, 7.542, 9.307], [6.332, 1.3, 5.002], [2.743, 8.056, 12.083], [5.314, 8.679, 8.209], [4.929, 1.329, 5.856], [1.971, 0.981, 10.019], [7.67, 4.037, 10.421], [3.452, 9.21, 12.973], [9.841, 3.925, 6.729], [6.102, 3.774, 10.739], [1.727, 9.97, 15.606], [9.112, 6.784, 12.998], [1.359, 10.039, 5.248], [8.41, 9.022, 7.196], [3.289, 8.158, 5.429], [5.456, 6.79, 6.225], [0.12, 5.712, 11.059], [3.045, 9.826, 7.441], [9.927, 9.384, 6.767], [4.514, 6.627, 9.838], [8.284, 3.799, 7.19], [4.639, 3.644, 13.068], [2.563, 9.284, 14.359], [10.483, 0.13, 5.894], [9.632, 0.244, 11.834], [7.74, 1.018, 5.776], [6.879, 6.454, 6.92], [4.402, 2.863, 5.936], [0.426, 1.409, 6.764], [3.235, 0.18, 12.204], [3.821, 6.833, 6.208], [3.861, 0.31, 5.165], [10.086, 3.633, 13.656], [9.284, 7.745, 10.534], [8.003, 7.577, 6.591], [0.567, 2.962, 7.155], [3.082, 6.84, 7.686], [0.798, 2.127, 10.134], [7.867, 2.301, 6.763], [8.279, 9.181, 8.788], [9.19, 0.723, 5.022], [6.716, 6.516, 8.539], [3.444, 5.372, 5.581], [4.472, 10.071, 8.215], [1.948, 3.514, 6.581], [0.204, 9.486, 15.467], [4.224, 10.37, 9.772], [2.856, 9.693, 5.811], [8.215, 10.004, 11.378], [8.507, 3.179, 11.524], [3.462, 5.776, 8.898], [6.568, 8.185, 10.54], [8.82, 2.809, 13.134], [8.104, 3.951, 8.782], [0.556, 2.949, 8.773], [3.469, 4.04, 6.531], [10.041, 1.212, 10.566], [7.447, 10.14, 6.558], [9.167, 1.16, 13.097], [5.259, 2.804, 11.836], [0.238, 9.652, 12.112], [1.501, 4.898, 11.282], [7.942, 5.578, 10.88], [3.98, 4.497, 8.036], [5.157, 0.792, 7.389], [2.291, 5.388, 9.902], [5.997, 1.467, 12.214], [3.436, 0.895, 10.771], [7.414, 4.981, 6.495], [8.068, 8.796, 10.334], [7.647, 2.982, 14.237], [7.384, 5.109, 21.197], [8.391, 0.004, 20.614], [2.619, 8.89, 18.869], [10.354, 5.904, 18.811], [2.661, 0.083, 20.149], [9.648, 5.239, 21.314], [9.397, 8.151, 21.354], [8.016, 6.729, 16.88], [1.938, 5.561, 20.829], [6.196, 4.724, 17.574], [2.44, 9.572, 24.99], [0.724, 8.425, 19.378], [2.438, 2.888, 23.464], [0.682, 3.799, 20.716], [5.937, 8.136, 23.47], [7.963, 5.209, 18.164], [4.188, 6.733, 22.984], [6.461, 0.485, 16.202], [9.439, 9.568, 24.994], [7.688, 9.255, 23.177], [2.437, 1.511, 24.936], [5.689, 0.892, 20.418], [0.417, 6.296, 15.94], [4.19, 0.222, 24.561], [0.562, 4.835, 17.213], [7.661, 1.88, 20.549], [2.438, 6.762, 24.939], [0.688, 9.255, 23.174], [0.691, 6.734, 22.983], [6.292, 3.165, 21.445], [0.688, 4.005, 23.171], [5.938, 2.888, 23.464], [7.689, 0.221, 24.562], [2.436, 4.32, 24.991], [7.686, 6.735, 22.983], [2.809, 8.244, 21.291], [4.187, 1.484, 22.98], [7.689, 5.471, 24.563], [0.691, 1.483, 22.978], [9.438, 2.887, 23.464], [7.966, 3.9, 19.766], [5.94, 4.316, 24.993], [7.225, 9.233, 18.483], [4.188, 5.472, 24.565], [7.69, 1.483, 22.98], [7.581, 8.69, 20.335], [0.689, 5.471, 24.562], [9.439, 6.758, 24.937], [2.088, 1.925, 17.508], [4.189, 4.006, 23.176], [4.623, 9.431, 19.048], [9.438, 8.137, 23.468], [0.488, 0.938, 18.038], [4.191, 9.258, 23.173], [9.438, 1.507, 24.933], [7.346, 1.663, 18.566], [2.439, 8.138, 23.467], [5.884, 0.382, 18.08], [0.689, 0.222, 24.56], [5.4, 5.462, 20.765], [3.724, 6.503, 20.776], [1.906, 3.59, 16.317], [5.938, 9.566, 24.998], [3.466, 7.027, 18.873], [9.439, 4.318, 24.991], [2.28, 2.882, 21.381], [4.375, 10.077, 21.012], [9.258, 4.036, 16.977], [0.229, 6.809, 20.627], [5.939, 1.506, 24.931], [7.689, 4.006, 23.174], [5.936, 6.757, 24.939], [6.696, 10.469, 13.753], [5.807, 8.491, 21.335], [5.787, 5.823, 14.849], [5.572, 3.512, 15.459], [1.235, 3.261, 11.218], [4.958, 8.846, 13.322], [1.343, 8.7, 10.304], [8.373, 5.428, 14.835], [9.837, 8.175, 17.314], [4.349, 3.097, 20.026], [1.904, 3.054, 13.91], [5.599, 7.032, 16.886], [9.624, 2.518, 21.239], [3.969, 2.386, 10.844], [0.811, 7.514, 13.828], [2.406, 9.343, 16.968], [4.689, 6.166, 12.809], [1.346, 3.476, 18.841], [0.306, 0.187, 20.771], [4.088, 1.664, 17.941], [8.93, 1.544, 16.745], [2.01, 1.069, 15.584], [2.203, 5.25, 12.652], [7.684, 6.612, 19.795]]}, "structure_after_r2SCAN": {"cell_angstrom": [10.5, 10.5, 30.0], "elements": "Si Si O O O Si O Si Si O O Si O O Si O O O O O O Si O O Si Si Si Si O O O Si O O O O Si O Si O O O O O Si O O O Si O O Si O Si O O Si O O O Si O Si O O O O O Si O Si O Hf O Hf O O O O O O O O O Hf Hf Hf Hf O O O O O O O Hf Hf Hf O O O O O Hf Hf O O O O Hf O Hf O O O Hf O Hf Hf O Hf O O Hf O O O O Hf Hf Hf O Hf O O O O O Hf O Hf O O O Sr O O Sr O O Sr Sr Sr Sr Sr Sr O O Sr O Sr O Sr O Sr O O O", "tags": "110100111011100001001011010000100110001000000011011111000101111100111011111111111121212121222112112221222221222212122122121212212121112121111222111111111111111111111111", "positions_angstrom": [[9.257, 6.39, 11.393], [5.759, 7.544, 9.314], [6.332, 1.3, 5.002], [2.822, 8.237, 11.904], [5.314, 8.679, 8.209], [4.929, 1.329, 5.856], [2.016, 1.015, 9.954], [7.683, 4.098, 10.396], [3.55, 9.349, 12.835], [9.841, 3.925, 6.729], [6.108, 3.894, 10.67], [1.925, 10.227, 15.436], [9.269, 6.824, 12.901], [1.359, 10.039, 5.248], [8.41, 9.022, 7.196], [3.289, 8.158, 5.429], [5.456, 6.79, 6.225], [0.038, 5.577, 10.865], [3.045, 9.826, 7.441], [9.927, 9.384, 6.767], [4.521, 6.624, 9.828], [8.284, 3.799, 7.19], [4.612, 3.691, 12.95], [2.668, 9.419, 14.207], [10.483, 0.13, 5.894], [9.661, 0.27, 11.796], [7.74, 1.018, 5.776], [6.879, 6.454, 6.92], [4.402, 2.863, 5.936], [0.426, 1.409, 6.764], [3.304, 0.359, 12.157], [3.821, 6.833, 6.208], [3.861, 0.31, 5.165], [10.193, 3.595, 13.555], [9.334, 7.755, 10.465], [8.003, 7.577, 6.591], [0.567, 2.962, 7.155], [3.082, 6.84, 7.686], [0.835, 2.142, 10.123], [7.867, 2.301, 6.763], [8.279, 9.181, 8.788], [9.19, 0.723, 5.022], [6.716, 6.516, 8.539], [3.444, 5.372, 5.581], [4.472, 10.071, 8.215], [1.948, 3.514, 6.581], [0.366, 9.857, 15.34], [4.246, 10.396, 9.758], [2.856, 9.693, 5.811], [8.253, 10.011, 11.344], [8.558, 3.216, 11.43], [3.469, 5.781, 8.888], [6.591, 8.188, 10.534], [8.88, 2.862, 13.035], [8.104, 3.951, 8.782], [0.556, 2.949, 8.773], [3.469, 4.04, 6.531], [10.077, 1.222, 10.523], [7.447, 10.14, 6.558], [9.159, 1.195, 13.028], [5.256, 2.898, 11.706], [0.286, 9.702, 12.056], [1.473, 4.927, 11.193], [7.925, 5.638, 10.877], [3.98, 4.497, 8.036], [5.157, 0.792, 7.389], [2.259, 5.396, 9.819], [5.984, 1.53, 11.972], [3.497, 1.002, 10.7], [7.414, 4.981, 6.495], [8.095, 8.787, 10.329], [7.668, 3.099, 14.06], [7.845, 5.4, 20.886], [8.808, 0.297, 20.275], [3.02, 9.146, 18.624], [10.736, 6.111, 18.552], [3.075, 0.391, 19.824], [10.059, 5.527, 21.05], [9.82, 8.447, 21.032], [8.323, 6.952, 16.548], [2.372, 5.869, 20.52], [6.604, 4.892, 17.345], [2.883, 9.874, 24.649], [1.132, 8.668, 19.094], [2.881, 3.19, 23.124], [1.125, 4.092, 20.406], [6.38, 8.439, 23.129], [8.387, 5.449, 17.858], [4.631, 7.035, 22.643], [6.694, 0.739, 15.914], [9.883, 9.87, 24.654], [8.131, 9.557, 22.837], [2.88, 1.814, 24.596], [6.106, 1.204, 20.072], [0.934, 6.653, 15.81], [4.633, 0.524, 24.221], [0.976, 5.096, 16.939], [8.101, 2.175, 20.201], [2.882, 7.064, 24.599], [1.132, 9.557, 22.834], [1.134, 7.036, 22.642], [6.736, 3.469, 21.105], [1.131, 4.307, 22.831], [6.381, 3.19, 23.124], [8.132, 0.523, 24.222], [2.879, 4.622, 24.65], [8.13, 7.037, 22.643], [3.283, 8.563, 20.939], [4.63, 1.786, 22.64], [8.132, 5.774, 24.222], [1.134, 1.785, 22.638], [9.882, 3.19, 23.123], [8.444, 4.186, 19.464], [6.383, 4.618, 24.653], [7.667, 9.504, 18.169], [4.631, 5.774, 24.225], [8.133, 1.786, 22.639], [8.011, 8.979, 20.03], [1.132, 5.773, 24.222], [9.882, 7.06, 24.597], [2.478, 2.205, 17.265], [4.632, 4.308, 22.836], [5.024, 9.725, 18.736], [9.882, 8.44, 23.128], [0.851, 1.294, 17.82], [4.635, 9.56, 22.832], [9.882, 1.81, 24.592], [7.79, 1.926, 18.215], [2.883, 8.44, 23.127], [6.3, 0.635, 17.812], [1.132, 0.524, 24.22], [5.84, 5.768, 20.417], [4.169, 6.787, 20.474], [2.343, 3.85, 16.028], [6.381, 9.868, 24.658], [3.914, 7.298, 18.564], [9.882, 4.62, 24.651], [2.735, 3.193, 21.043], [4.788, 10.403, 20.707], [9.67, 4.312, 16.646], [0.642, 7.075, 20.344], [6.383, 1.808, 24.591], [8.132, 4.308, 22.834], [6.379, 7.059, 24.599], [6.737, 10.625, 13.61], [6.238, 8.81, 21.0], [5.864, 5.92, 14.712], [5.631, 3.567, 15.46], [1.311, 3.273, 11.182], [5.05, 8.951, 13.15], [1.401, 8.874, 10.184], [8.337, 5.488, 14.631], [10.121, 8.416, 17.13], [4.806, 3.442, 19.67], [2.123, 3.155, 13.716], [5.866, 7.194, 16.753], [10.07, 2.805, 20.901], [3.985, 2.509, 10.665], [0.909, 7.713, 13.693], [2.671, 9.644, 16.764], [4.676, 6.263, 12.772], [1.836, 3.798, 18.534], [0.716, 0.49, 20.452], [4.506, 2.01, 17.592], [9.357, 1.752, 16.38], [2.288, 1.305, 15.346], [2.16, 5.412, 12.522], [8.134, 6.901, 19.46]]}, "run_times": ["melt and quench of 2 cells with the learned potential PET-MAD, 64 runs (168 atoms): 3,206 to 5,577 s each on 4 vCPUs (AMD EPYC, Intel Xeon).", "r²SCAN relaxation, 128 runs (168 atoms): 98 to 1,326 s each on 16 vCPUs (AMD EPYC, Intel Xeon).", "HSE06 single point, 4 runs (168 atoms): 426 to 1,154 s each on 16 vCPUs (AMD EPYC, Intel Xeon)."]}